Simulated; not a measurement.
{"formula": "CuAl3As2Se2", "space_group": "P-4m2", "property": "point defect", "of": {"defect": "F on Se's site"}, "method": {"name": "r²SCAN supercell at one k-point, searched from several starting structures in PBEsol, corrected for its size, and set against HSE06's band edges", "program": "VASP 6.6.1, with our DFT code for the band edges and the permittivity, and pydefect 0.10.1 for the correction", "known_error": "Twenty donors' levels were 0.15 eV from measured ones on average, but the seven deeper than 0.1 eV were 0.4 off and the worst 1.4; formation energies were 0.5 eV off for Schottky and Frenkel pairs, nearly all in halides, and a like calculation of neutral oxygen vacancies was 0.8 eV off."}, "notes": ["Charges from +1 to −1 were calculated, in a supercell of 64 atoms whose images lie 11.2 Å apart. There, at one mean-value k-point, away from Γ, VASP relaxed twelve defect structures with PBEsol, and then, with r²SCAN, the best at each charge that the defect held. A relaxation stops, often at its first step in the second functional, once it is predicted to gain under 4 meV more in the first or 8 meV in the second, and that gain is counted. One that runs out of steps may have up to 50 meV left. The size correction (after Kumagai and Oba) uses a static permittivity of 9.4 to 9.7 by axis.", "F₂ is taken as no richer than at 1000 K and 1 bar, and all else is at 0 K.", "Only the nearest neighbours are listed, so longer bonds may be left out.", "The remaining notes are on the crystal's structure and ground state.", "r²SCAN puts Cu's and Ag's filled d levels too high, so such a compound's gap is typically 0.6 to 1.1 eV too narrow, and can close."], "values": {"host_band_gap_eV": 2.03, "stable_charges": [1, -1], "transition_levels": [{"charges": "+1/-1", "above_valence_band_eV": 1.36, "below_conduction_band_eV": 0.67}], "formation_energy_with_fermi_level_at_valence_band_top_eV": {"+1": 1.37, "-1": 4.1}, "formation_energy_with_fermi_level_in_mid_gap_eV": 2.39, "growth_for_these_energies": {"favours_the_defect": "most", "chemical_potentials_from_elements_at_0_K_eV": {"F": -4.82, "Se": -0.99}, "in_equilibrium_with": ["the phases into which the crystal would decompose, in its place", "elemental Cu", "solid CuAlSe₂ from the Materials Project", "solid AlF₃ from the Materials Project", "solid CuAl₅Se₈ (structure by analogy)"]}}, "structure": {"cell": {"a": 3.972, "c": 11.271}, "sites": [["Cu", "1a", 0, 0, 0], ["Al", "1d", 0, 0, 0.5], ["Al", "2f", 0.5, 0.5, 0.2469], ["As", "2g", 0, 0.5, 0.3728], ["Se", "2g", 0, 0.5, 0.8779]], "relaxed_in": "r²SCAN", "starting_structure": "a calculated one, made by putting other elements into a structure from the Materials Project or the Crystallography Open Database and relaxing it with the learned potential PET-OMat"}, "ground_state": {"method": "r²SCAN", "program": "our DFT code", "energy_above_hull_meV_per_atom": 10, "magnetic_order": "none"}, "notes_on_the_results": {"notes": ["Aligned by the mean electrostatic potential, HSE06's valence-band top lies 0.62 eV below r²SCAN's, and its conduction-band bottom 0.02 eV above r²SCAN's, whose gap is 1.39 eV with the supercell's settings. Unless it is said below, a deep level stays put while those edges move, so its depth changes by that edge's shift.", "The level (+1/−1) takes more than one electron at once (negative U), and there the charge 0 lies 0.11 eV higher with its electron self-trapped (and its self-interaction taken out).", "At a charge of +1, it has 2 Al at 1.90 Å, where Se had 2 Cu at 2.42 Å and 2 Al at 2.43 Å (of which 2 Cu are now 3.69 Å away), and lies 0.9 Å off the site. At a charge of −1, it has 2 Al at 1.76 to 1.94 Å, where Se had 2 Cu at 2.42 Å and 2 Al at 2.43 Å (of which 2 Cu are now 3.00 Å away), and lies 1.5 Å off the site, and 2 Cu atoms have moved 0.8 to 0.9 Å towards the defect's site.", "These energies put the crystal 10 meV per atom above its competing phases of other formulas, which is within the functional's error, so it is taken as level with them, which narrows the chemical potentials' range or fixes them.", "The following capture's numbers are only for information, and aren't settled, since one of its two states is never stable. At a charge of 0 the defect can capture a hole from the valence-band top, which frees 1.47 eV. The atoms then move, by 4.4 amu^½ Å in mass-weighted distance, and give 0.68 eV to phonons, so the emission peaks at 0.79 eV. Of that relaxation, 0.05 eV is the correction for the cell's size, mostly for the ions' polarisation beyond it. The motion and its forces are only those within the cell. By the forces that set off that motion, the phonons' mean energy is 30 meV, and so the Huang–Rhys factor is 22. That makes the band 0.34 eV wide at half its height in the cold, and 0.47 eV at 300 K. The two states' parabolas cross 0.23 eV up, which is the classical barrier to capture without light. Any error in HSE06's gap passes into these energies. This capture is at the level (+1/0), 1.47 eV above the valence-band top and 0.56 eV below the conduction-band bottom. That isn't among the levels above, since the state at a charge of 0 misses being stable by 0.11 eV where it comes nearest. In that state the electron traps itself. 35% of its orbital is on one Al, with 14% on one Se and 7% on one F nearby. The Al's bond to F, of 1.90 Å, lengthens by 0.20 Å, its 2 bonds to As, of 2.41 Å, lengthen by 0.12 Å, and its bond to Se, of 2.47 Å, lengthens by 0.11 Å. The Al moves 0.30 Å relative to those neighbours.", "With the Fermi level at the valence-band top, the formation energy is 2.84 eV at a charge of 0. By these runs that charge is never stable."]}, "run_times": {"this_property": ["Our DFT code, r²SCAN single point (8 atoms, 50 k-points): 8 s on 4 vCPUs (AMD EPYC).", "Our DFT code, HSE06 single point with band energies (8 atoms, 147 k-points, bands at 3 k-points): 88 s on 16 vCPUs (AMD EPYC).", "Our DFT code, r²SCAN single point with band energies (8 atoms, 150 k-points, bands at 4 k-points): 13 s on 4 vCPUs (AMD EPYC).", "Our DFT code, r²SCAN DFPT Γ-point phonons, permittivity and Born charges with their ground state (8 atoms, 128 k-points, further k-points of its own for the field's response): 41 s on 16 vCPUs (AMD EPYC).", "pydefect, finite-size charge corrections, 14 runs: 2 to 3 s each on 4 vCPUs (AMD EPYC), summing to 33 s.", "Its runs, timed or not, include those on the perfect crystal, and any on an element, but not those behind its hull of competing phases."]}}